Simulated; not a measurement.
{"formula": "Hf2Ni2Ir2ZnAl", "space_group": "P-4m2", "property": "plasma frequency and Fermi velocity", "method": {"name": "r²SCAN", "program": "The DFT code and BoltzTraP2 26.3.1", "known_error": "In our tests on 28 metals, its plasma frequencies missed the measured ones by 13% in the median and were mostly too high, most of all in the magnets Fe and FeSn, at 1.7 and 2.6 times the measured."}, "notes": ["BoltzTraP2 interpolated the bands from 168 irreducible k-points. The sums over the Fermi surface are at 300 K, without spin–orbit coupling. The plasma frequency is Drude's, unscreened. All electrons are taken to have one mean free path λ, which isn't calculated. Correlations that make electrons heavier are left out."], "structure": {"cell": {"a": 4.368, "c": 6.197}, "sites": [["Hf", "1a", 0, 0, 0], ["Hf", "1c", 0.5, 0.5, 0.5], ["Ni", "2g", 0, 0.5, 0.2495], ["Ir", "2g", 0, 0.5, 0.7438], ["Zn", "1b", 0.5, 0.5, 0], ["Al", "1d", 0, 0, 0.5]], "relaxed_in": "r²SCAN", "starting_structure": "a calculated one from the Open Quantum Materials Database"}, "values": {"plasma_frequency_eV": 4.88, "rms_fermi_velocity_1e5_m_per_s": 5.44, "resistivity_times_mean_free_path_1e-16_ohm_m2": 11.5, "lowest_plasma_frequency_eV": 4.84, "highest_plasma_frequency_eV": 4.97, "resistivity_times_mean_free_path_along_best_axis_1e-16_ohm_m2": 11.2, "resistivity_times_mean_free_path_along_worst_axis_1e-16_ohm_m2": 11.6}, "ground_state": {"method": "r²SCAN", "program": "dft", "energy_above_hull_meV_per_atom": 58, "magnetic_order": "none"}, "notes_on_the_results": {"notes": ["The plasma frequency is 4.84 eV in the ab plane and 4.97 along c, with a root mean square of 4.88. On their own k-mesh, these sums have 0.46 states per eV and atom at the Fermi level.", "The resistivity times λ is 11.6 × 10⁻¹⁶ Ω m² in the ab plane and 11.2 along c, with a harmonic mean of 11.5."]}, "run_times": {"this_property": ["r²SCAN single point with band energies, 2 runs (8 atoms, 392 k-points): 24 s (bands at 75 k-points) and 34 s (bands at 168 k-points) on 4 vCPUs (AMD EPYC).", "r²SCAN single point with band energies (8 atoms, 392 k-points, bands at 320 k-points): 20 s on 16 vCPUs (AMD EPYC).", "BoltzTraP2, band interpolation and Boltzmann transport, 2 runs (8 atoms, 5 bands): 4 s (75 irreducible k-points) and 4 s (168 irreducible k-points) on 4 vCPUs (AMD EPYC).", "Together these used 9.7 vCPU-minutes."]}}